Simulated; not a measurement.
{"step": "RhF6* + H* → RhF5* + HF*", "face": "RhAl(110)", "about": "Part of a network of reactions for the thermal atomic layer deposition of RhAl on itself. The slab was cut from the crystal at rev-vdW-DF2's lattice (a = 2.990 Å), and is 6.4 Å thick, with its lowest 50% of atoms held and Al and Rh outermost. In rev-vdW-DF2 it had the lowest surface energy of 8 endings of 5 low-index faces that aren't polar, each in its smallest cell, at chemical potentials midway between those of the film's equilibria with its two neighbouring solids. In rev-vdW-DF2's tests of this slab with Cl, CO and an adatom, a finer k-mesh than the energies' moved an energy of adsorption by up to 0.04 eV (2.3%), a wider cell (where the site was the same) by 0.009 eV (0.5%), and more held layers by 0.06 eV (3.7%), where the percentages are of those energies' mean size.", "method": "Plane-wave PAW DFT in our DFT code. rev-vdW-DF2 made the structures and vibrations, from starts that learned potentials proposed, and r²SCAN+rVV10, optB88-vdW and RPBE are single points on those structures. optB88-vdW is close kin to rev-vdW-DF2, so their agreement shows little, and RPBE has no dispersion, so it binds large fragments too weakly. A star marks what is adsorbed. Each fragment is alone in its cell on a clean face, where a film that grows is crowded and rough. Energies are electronic, with no zero-point energy unless they say so. The slab is Al32Rh32, with its lowest 32 atoms held, in a cell of 1.01 nm² by 22.5 Å, with a dipole correction. Its k-mesh is 2×2 shifted for structures and 3×3 for energies, which are extrapolated from a Gaussian smearing of 0.2 eV. Each energy had a search for lower electronic states. rev-vdW-DF2's also tested for a magnet, and the other methods have spin only where it found one. Wavenumbers are with the slab held still, so by the reduced mass the stretch of a bond to one of its atoms is too low, by up to about half where that atom is much the lighter. Reactants and products are each at their lowest found, and apart, from runs that aren't among those timed here. For a metal complex that any cycle doses, a whole silane, H2, O2, O3 and N2O, that is only among the forms in which it lands from the gas. Atoms count as bonded within 1.22 times the sum of their covalent radii plus 0.1 Å, and hollows of different stacking aren't told apart.", "search": "The learned potential PET-MAD began 36 scans and 80 guesses with the bonds half made, and refined the lowest. Another learned potential climbed from 32 copies of the lowest tops. DFT tried 1 of the lowest paths, and a lower one may exist. Moves between sites and conformers are taken to be faster than the step. One calculator jumped between all these structures, which is the likely cause of any warning on its trajectory's energy.", "known_errors": ["Against 15 barriers of small molecules on Ru, Rh, Ir and NiAl, derived from measurements (three are those of functionals that match molecular beams, one of them RPBE), the mean absolute error was 0.41 eV (46% of the mean size) in rev-vdW-DF2, 0.50 (55%) in r²SCAN+rVV10, 0.35 (39%) in optB88-vdW and 0.16 (18%) in RPBE. On average rev-vdW-DF2 put the 7 from the gas 0.56 eV (77%) too low, the 5 splittings on the surface 0.29 eV (31%) too low and the 3 recombinations 0.28 eV (22%) too high. In rev-vdW-DF2, 29 differences between them of over 0.2 eV (0.87 on average) were 58% off, and 86% had the right sign. So rev-vdW-DF2 missed our pass mark (0.2 eV and 25%, with differences under 50% off and 85% right in sign). RPBE met it. Trends between faces are barely tested. No measured case had a halogen, a precursor or a large ligand, or was on Mo or a silicide.", "In all 26 whole reactions that were checked against tabulated enthalpies (of metal halides, carbonyls and RuO₄), all four methods put the way from the gaseous precursor to the film too far uphill, by a mean 1.6 to 1.9 eV a molecule (47% to 57% of the mean size). Their spread doesn't show this error, and how it's shared among the steps is unknown.", "A random 162 steps were searched again on PET-MAD alone, about three times as hard and from another seed. In rev-vdW-DF2 its top was over 0.1 eV lower (about 14% of a typical barrier) in 24, and that much higher in 11. Only 10 of the lower ones were converged saddles that lead to the products, and those were at most 0.5 eV lower.", "As a test of the program alone, VASP made r²SCAN+rVV10 single points on the same structures for 1099 steps of smaller fragments without spin. Its barriers differed from our DFT code's by a mean 0.004 eV (0.6% of their mean size), and by at most 0.03."], "outcome": "On the lowest proposed path DFT couldn't converge this step's saddle, so the barrier is only an estimate, which may be too high or too low. The top is no stationary point: DFT relaxed it with its reacting coordinates held where PET-MAD's path was highest, and with springs on any other bond within the adsorbate that was about to part. ", "reaction_energy_eV": {"rev-vdW-DF2": -2.22, "r²SCAN+rVV10": -2.26, "optB88-vdW": -2.33, "RPBE": -2.39, "range": "0.17 eV, 7% of their mean size (0.11 eV without RPBE)", "signs": "agree"}, "in_rev-vdW-DF2": {"apart": {"RhF6*": "Rh to 1 Al; F to 1 Al (×3)", "H*": "H to 1 Al and 2 Rh", "RhF5*": "Rh to 1 Rh; F to 1 Al (×4)", "HF*": "no bond to the slab"}, "at_the_top": {"bonds_to_the_slab_Å": {"Rh1–Rh(s)": [2.58], "Rh1–Al(s)": [3.13, 3.15], "F2–Al(s)": [1.81], "F3–Al(s)": [1.86, 2.34], "F3–Rh(s)": [2.35], "F4–Al(s)": [1.79], "F6–Al(s)": [1.81], "F7–Al(s)": [1.84], "H8–Rh(s)": [1.79, 1.97], "H8–Al(s)": [1.95]}, "own_bonds_Å": {"Rh1–F2": 2.16, "Rh1–F4": 2.12, "Rh1–F5": 1.96, "Rh1–F6": 2.06, "Rh1–F7": 2.1}, "bader_charge_e": -3.28, "bader_charges_e": {"Rh1": 1.22, "F2": -0.79, "F3": -0.84, "F4": -0.77, "F5": -0.56, "F6": -0.77, "F7": -0.77, "H8": -0.0}, "work_function_eV": {"clean": 5.05, "with_it": 6.68}, "d_band_centre_of_the_bonded_atoms_when_clean_eV": -1.61, "largest_move_of_a_slab_atom_Å": 1.13, "wavenumbers_cm-1": "426i 145i 59 72 79 109 123 147 159 176 201 219 232 279 299 335 371 382 389 412 433 520 646 1126"}}, "notes": ["RhF6* is taken as it lands from the gas, with no full bond from its Rh to the slab. A form with one may be much lower, and may be the one in which it lands on another face.", "In rev-vdW-DF2, r²SCAN+rVV10, optB88-vdW, RPBE the top lies below the reactants or the products, so the barrier is only the rise to the higher of those."], "notes_on_the_results": {"doubts": ["The top moves an atom of the slab by 1.13 Å, so it doesn't simply lie on the face as that was cut."]}, "run_times": ["a search for a fragment's poses with the learned potential PET-MAD (71 atoms): 1,091 s on 16 vCPUs (AMD EPYC).", "a search for a step's saddles with the learned potential PET-MAD (72 atoms): 2,003 s on 16 vCPUs (AMD EPYC).", "rev-vdW-DF2 search for a saddle and its ends in our DFT code, with the learned potential PET-MAD choosing the steps (72 atoms): 2,050 s on 16 vCPUs (Intel Xeon).", "rev-vdW-DF2 relaxation of a slab in our DFT code (64 atoms): 21 s on 16 vCPUs (AMD EPYC).", "rev-vdW-DF2 single point on a slab in our DFT code, with a search for lower electronic states, 3 runs (64 to 72 atoms): 12 to 332 s each on 16 vCPUs (AMD EPYC, Intel Xeon).", "r²SCAN+rVV10 single point on a slab in our DFT code, with a search for lower electronic states, 2 runs (64 to 72 atoms): 55 to 137 s each on 16 vCPUs (AMD EPYC, Intel Xeon).", "optB88-vdW single point on a slab in our DFT code, with a search for lower electronic states, 2 runs (64 to 72 atoms): 19 to 50 s each on 16 vCPUs (AMD EPYC, Intel Xeon).", "RPBE single point on a slab in our DFT code, with a search for lower electronic states, 2 runs (64 to 72 atoms): 16 to 21 s each on 16 vCPUs (AMD EPYC).", "searches for saddles and their ends with a learned potential, and not DFT (72 atoms): 23 s on one shared H100.", "rev-vdW-DF2 force constants of an adsorbate by finite differences in our DFT code, 2 runs (72 atoms): 195 to 202 s each on 16 vCPUs (AMD EPYC)."]}